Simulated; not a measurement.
{"formula": "ZnCrAs2O7", "space_group": "P2_1/c", "property": "magnetic ground state among collinear orders", "method": {"name": "r²SCAN+U (U = 1 eV on Cr)", "program": "dft", "known_error": "On oxides and halides with a U in our tests, it told rightly whether a magnet has a net moment or is an antiferromagnet in 158 of 184, missed measured ordered moments by 0.3 μB on average, and gave an order to 10 of 11 that really have none. Its competing phases and elements may have used any of our builds. Put on one zero, their energies agreed within 0.13 meV per atom in nine of ten, but about one magnetic run in fifty ended in another state."}, "notes": ["The moments are spins alone, and a site's is that within a sphere whose radius is about 0.4 of its atom's shortest bond.", "In our tests on oxides, the gap in r²SCAN with a U missed measured ones by 0.5 eV on average, and was about as often too wide as too narrow."], "caution": "Some of these results are doubtful; see the notes after them.", "structure": {"cell": {"a": 7.229, "b": 8.554, "c": 9.603, "beta": 113.38}, "sites": [["Zn", "4e", 0.2326, 0.0648, 0.1108], ["Cr", "4e", 0.2884, 0.061, 0.6549], ["As", "4e", 0.0454, 0.7328, 0.7336], ["As", "4e", 0.463, 0.7313, 0.0321], ["O", "4e", 0.0118, 0.5897, 0.6064], ["O", "4e", 0.1463, 0.2442, 0.7085], ["O", "4e", 0.0995, 0.5964, 0.18], ["O", "4e", 0.239, 0.6593, 0.8953], ["O", "4e", 0.3714, 0.2431, 0.5511], ["O", "4e", 0.4336, 0.5982, 0.604], ["O", "4e", 0.4902, 0.0825, 0.3443]], "relaxed_in": "r²SCAN+U (U = 1 eV on Cr)", "starting_structure": "a calculated one from the Materials Project"}, "values": {"magnetic_order": "antiferromagnetic", "kind_of_order_is_decided_in_this_method": false, "net_moment_μB_per_formula_unit": 0.0, "site_moments_μB": {"Cr": [3.08, -3.08]}, "list_of_orders": [{"order": "spins opposed in none of the Cr–Cr pairs at 4.18 Å, 1/3 at 5.15 Å and all at 5.79 Å", "energy_meV_per_magnetic_atom": -0.6}, {"order": "the ground state's order (spins opposed in none of the Cr–Cr pairs at 4.18 Å, 2/3 at 5.15 Å and all at 5.79 Å)", "energy_meV_per_magnetic_atom": -0.5}, {"order": "spins opposed in none of the Cr–Cr pairs at 4.18 Å, all at 5.15 Å and none at 5.79 Å", "energy_meV_per_magnetic_atom": -0.4}, {"order": "spins opposed in none of the Cr–Cr pairs at 4.18 Å, 2/3 at 5.15 Å and half at 5.79 Å", "energy_meV_per_magnetic_atom": -0.4}, {"order": "parallel spins", "energy_meV_per_magnetic_atom": 0}, {"order": "spins opposed in all of the Cr–Cr pairs at 4.18 Å, 2/3 at 5.15 Å and all at 5.79 Å", "energy_meV_per_magnetic_atom": 0.5}]}, "ground_state": {"method": "r²SCAN+U", "program": "dft", "energy_above_hull_meV_per_atom": 123}, "notes_on_the_results": {"notes": ["By their coarse meshes of k-points, the list's energies can be several meV off.", "The crystal's relaxation moved far from the starting structure.", "The magnetic order is undecided, since the lowest states are too close to rank with confidence. One of them has a net moment of 4.0 μB per formula unit, and the values are for another. Spins are parallel out to 4.18 Å, and opposed in 2/3 of the Cr–Cr pairs at 5.15 Å and in all at 5.79 Å. The spins form alternating (101) layers, 2.3 Å apart.", "This is the lowest state found from 13 collinear starts. The list's distances and energies, per Cr, are from rougher runs with fewer k-points, on the structure relaxed from parallel spins. With the full k-points, and relaxed only where that promised a gain, this state lies 0.5 meV per Cr below parallel spins. Relaxing this order promised next to no gain, so its structure is the one to which the parallel start relaxed. The order that is lowest in the list has no final run to set against this one, so the pattern of the opposed spins is in doubt. The gap depends on the order: in r²SCAN+U and on the same k-points, another state, with a net moment of 4.0 μB per formula unit, has a gap that is 0.06 eV narrower. The list leaves out further states, from −0.4 up.", "The electrons with a U may settle in several states, and this is the lowest that a search found in this cell."]}}